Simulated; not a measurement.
{"formula": "Fe3(PO4)4", "space_group": "P2_1/c", "property": "Bader charges", "method": {"name": "r²SCAN+U (U = 2.5 eV on Fe), with Bader's analysis of the density", "program": "our DFT code", "known_error": "In our tests on over 100 crystals, our DFT code's and VASP's mean charges of an element differed by 0.01 e in the median, and by about 0.3 e at most, in perchlorates, where our DFT code's match a calculation with all the electrons."}, "notes": ["Sites are numbered by element in the order of the structure's list, and are given only where an element's atoms differ by 0.05 e or more.", "A Bader charge is not an oxidation state: in a salt it's usually smaller, and in an alloy it also counts how the atoms share the space.", "Our own script averages the atoms' charges, and gives any maximum of the density on a bond between two like atoms of a non-metal or metalloid to those atoms.", "Electrons between the atoms, as in an electride, count as an atom's unless the density has a maximum there.", "The remaining notes are on the crystal's structure and ground state.", "r²SCAN+U can choose the wrong magnetic order, or give one to a crystal that really has none."], "caution": "The crystal's structure or ground state is in some doubt; see the notes after the results.", "structure": {"cell": {"a": 7.757, "b": 4.935, "c": 15.79, "beta": 110.32}, "sites": [["Fe", "2a", 0, 0, 0], ["Fe", "4e", 0.3365, 0.17, 0.2983], ["P", "4e", 0.0128, 0.5059, 0.1428], ["P", "4e", 0.4336, 0.1323, 0.117], ["O", "4e", 0.0517, 0.6908, 0.9359], ["O", "4e", 0.0447, 0.7894, 0.1125], ["O", "4e", 0.1274, 0.0038, 0.3086], ["O", "4e", 0.2043, 0.0615, 0.7127], ["O", "4e", 0.258, 0.1026, 0.0353], ["O", "4e", 0.4067, 0.022, 0.2036], ["O", "4e", 0.4132, 0.053, 0.8908], ["O", "4e", 0.5128, 0.5679, 0.8786]], "relaxed_in": "r²SCAN+U (U = 2.5 eV on Fe)", "starting_structure": "a calculated one from the Alexandria database"}, "values": {"mean_charges_e": {"Fe": 2.07, "P": 3.89, "O": -1.36}, "charges_of_unlike_sites_e": {"Fe1": 2.12, "Fe2": 2.05, "O1": -1.39, "O2": -1.34, "O3": -1.4, "O4": -1.31, "O5": -1.35, "O6": -1.39, "O7": -1.34, "O8": -1.37}, "mean_basin_volumes_Å3": {"Fe": 7.5, "P": 2.8, "O": 15.4}}, "ground_state": {"method": "r²SCAN+U", "program": "our DFT code", "energy_above_hull_meV_per_atom": 148, "magnetic_order": "ferromagnetic"}, "notes_on_the_results": {"notes": ["The remaining notes are on the crystal's structure and ground state.", "The crystal comes out as a metal with its U, which suits insulators: a U favours moments, and an order of charges or orbitals that would open a gap can be missed."]}, "run_times": {"this_property": ["Our DFT code, r²SCAN+U single point with Bader charges (46 atoms, 180 k-points, spin-polarised): 3.9 min on 16 vCPUs (AMD EPYC)."]}}